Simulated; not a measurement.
{"formula": "SrNb2O6", "space_group": "P-31m", "property": "band gap under pressure", "method": {"name": "r²SCAN, from cells of slightly less and more volume with the shape and atoms relaxed, at 0 K", "program": "dft", "known_error": "In our tests of r²SCAN on nine mostly stiff crystals without moments, the gap's dE/d ln V was on average 1.0 eV from the measured one and its dE/dP 7 meV per GPa, though a soft crystal's error per GPa can be many times that."}, "notes": ["The remaining notes are on the crystal's structure and ground state.", "In a wide-gap oxide of Ti, V, Nb, Ta, Mo or W, the gap in r²SCAN is typically 0 to 15% below the measured edge of absorption, by our tests."], "caution": "Some of these results are doubtful; see the notes after them.", "values": {"gap_slope_with_pressure_meV_per_GPa": 3.2, "gap_slope_with_log_volume_eV": -0.28, "least_direct_gap_slope_with_log_volume_eV": -0.64, "hydrostatic_bulk_modulus_GPa": 87.1}, "structure": {"cell": {"a": 5.314, "c": 5.299}, "sites": [["Sr", "1a", 0, 0, 0], ["Nb", "2d", "1/3", "2/3", 0.5], ["O", "6k", 0.3817, 0, 0.293]], "relaxed_in": "r²SCAN", "starting_structure": "a calculated one from the Alexandria database"}, "ground_state": {"method": "r²SCAN", "program": "dft", "energy_above_hull_meV_per_atom": 34, "band_gap_eV": 4.22, "magnetic_order": "none"}, "notes_on_the_results": {"notes": ["With 2% less and more volume (steps of 0.02 in ln V), and the shape and atoms relaxed, the pressure changes by +1.83 and −1.66 GPa, which is a bulk modulus of 87.1 GPa. Each 1% of volume changes a by 0.13% and c by 0.74%.", "The r²SCAN gap changes by +2 meV when squeezed and by −9 meV when stretched, so dE/d ln V is −0.28 eV and dE/dP is 3.2 meV per GPa. The two sides differ, so that slope is rough.", "The least direct gap changes by +13 meV when squeezed and by −13 meV when stretched, so its dE/d ln V is −0.64 eV and its dE/dP is 7.4 meV per GPa.", "A slope of under 1 eV in the volume is within the method's error, so even its sign is unsure.", "The remaining notes are on the crystal's structure and ground state.", "The crystal lies 34 meV per atom above another structure of this formula, a measured one (COD 1530911) in space group P2_1/c."]}, "run_times": {"this_property": ["r²SCAN relaxation in a fixed cell, 5 runs (9 atoms, 7×7×7 k-mesh): from 7 s (1 step) to 9 s (4 steps) on 16 vCPUs (AMD EPYC), summing to 39 s.", "r²SCAN single point with band energies, 3 runs (9 atoms, 81 k-points, bands at 39 k-points): 10 to 11 s each on 4 vCPUs (AMD EPYC), summing to 31 s.", "Together these used 12 vCPU-minutes."]}}